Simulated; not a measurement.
{"formula": "AgTcO4", "space_group": "I4_1/a", "property": "band gap", "method": {"name": "HSE06, without phonons or spin–orbit coupling, but for the values that name the coupling", "program": "dft", "known_error": "In our tests on 25 oxides of early transition metals to which it gave 2 to 4 eV, HSE06 missed the measured gap, mostly an edge of absorption, by 0.4 eV on average, and was usually too wide."}, "notes": ["HSE06's band edges were sought on its k-mesh, at points where the ground state's bands lie at or near their edges, and where its own levels pointed to a narrower gap. So a place that symmetry doesn't fix is usually taken from those bands, and is only rough.", "Coordinates of k are in the reciprocal axes of the conventional cell."], "values": {"band_gap_eV": 2.75, "gap_type": "indirect", "valence_top_at": "near k = (0.16, 0.35, 0)", "conduction_bottom_at": "near k = (0, 0, 0.52)", "least_direct_gap_eV": 2.93, "least_direct_gap_at": "near k = (0, 0, 0.67)", "band_gap_with_spin_orbit_eV": 2.69}, "structure": {"origin_choice": 2, "cell": {"a": 5.292, "c": 11.596}, "sites": [["Ag", "4a", 0, 0.25, 0.125], ["Tc", "4b", 0, 0.25, 0.625], ["O", "16f", 0.1358, 0.0168, 0.7085]], "relaxed_in": "r²SCAN", "starting_structure": "a measured one from the Crystallography Open Database"}, "ground_state": {"method": "r²SCAN", "program": "dft", "energy_above_hull_meV_per_atom": 0, "band_gap_eV": 1.73, "magnetic_order": "none"}, "notes_on_the_results": {"notes": ["The gap with spin–orbit coupling is HSE06's, less the 0.06 eV that the coupling takes from the gap in r²SCAN on this structure."]}, "run_times": {"this_property": ["HSE06 single point with band energies (12 atoms, 75 k-points, bands at 6 k-points): 34 s on 16 vCPUs (Intel Xeon).", "r²SCAN+SOC single point with band energies (12 atoms, 75 k-points, with a search for the band edges over many further k-points): 10 s on 16 vCPUs (AMD EPYC).", "Together these used 12 vCPU-minutes.", "Of these, the runs added for a study of the band edges with spin–orbit coupling (methods run: r²SCAN+SOC) used 2.7 vCPU-minutes.", "A calculation may also rest on runs that weren't added for it."]}}